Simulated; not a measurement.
{"formula": "Ba6AsP3", "space_group": "R3", "property": "piezoelectric response", "method": {"name": "r²SCAN+rVV10, from the Berry phases and stresses of strained cells, the Born charges and the vibrations at Γ, at 0 K, with the response to a field in r²SCAN", "program": "dft", "known_error": "In our tests of r²SCAN on three crystals like wurtzite, d₃₃ was 2 to 20% from the measured one, and a soft crystal's coefficients, or those whose electrons' and atoms' parts largely cancel, can be much further off."}, "notes": ["The coefficients are the independent ones of one domain, in Voigt's notation, with x along a and y in the plane of a and b. e is for a held strain, and d for a free crystal. Both change sign in the inverted crystal."], "caution": "The crystal's structure or ground state is in some doubt; see the notes after the results.", "values": {"largest_longitudinal_e_C_per_m2": 0.12, "largest_longitudinal_d_pC_per_N": 5.4, "largest_shear_d_pC_per_N": 6.0, "size_of_hydrostatic_d_pC_per_N": 2.6, "largest_longitudinal_g_mV_m_per_N": 35.9, "largest_thickness_coupling_k2_percent": 0.3, "largest_shear_thickness_coupling_k2_percent": 0.3, "largest_clamped_film_e31f_C_per_m2": 0.07, "largest_harvesting_figure_GPa": 0.03, "e_C_per_m2": {"e11": -0.02, "e14": 0.0, "e15": 0.05, "e22": 0.0, "e31": 0.01, "e33": 0.12}, "d_pC_per_N": {"d11": -0.9, "d14": 0.5, "d15": 5.3, "d22": 0.1, "d31": -1.4, "d33": 5.4}, "elastic_constants_GPa": {"C11": 47.9, "C12": 29.0, "C13": 21.7, "C33": 33.3, "C44": 8.8, "C14": 0.7, "C15": 0.3}}, "structure": {"cell": {"a": 8.194, "c": 21.343}, "sites": [["Ba", "9b", 0.0035, 0.7058, 0], ["Ba", "9b", 0.0102, 0.2955, 0.5011], ["As", "3a", 0, 0, 0.1093], ["P", "3a", 0, 0, 0.396], ["P", "3a", 0, 0, 0.6068], ["P", "3a", 0, 0, 0.8975]], "relaxed_in": "r²SCAN+rVV10", "starting_structure": "a calculated one from the Alexandria database"}, "ground_state": {"method": "r²SCAN+rVV10", "program": "dft", "energy_above_hull_meV_per_atom": 70, "magnetic_order": "none"}, "notes_on_the_results": {"notes": ["The longitudinal e is largest in size along c, at +0.12 C/m². Of that, +0.02 comes from the electrons with the atoms held, and +0.10 from the atoms' shifts, to which the vibration at 114 cm⁻¹ (52% As and 46% Ba, by kinetic energy) gives +0.14.", "A plate's most nearly longitudinal thickness vibration has a coupling k² of up to 0.3%, with the plate's normal along c. Along it, the static permittivity with the cell held is 17.1, and the stiffness against stretching is 33 GPa. A shear thickness vibration's k² is up to 0.3%, with the normal along (x, y, z) = (0.78, 0.12, 0.61). Its motion is along (x, y, z) = (−0.53, 0.06, 0.85), with an e of 0.05 C/m² in size and a stiffness at zero field of 8.8 GPa. The static permittivity along that normal is 13.8.", "In a film that its substrate holds in the plane, the transverse coefficient e₃₁,f, which is the charge on its faces for a stretch in the plane, is up to 0.07 C/m² in size, with the film's normal along (x, y, z) = (−0.10, 0.00, 0.99). With that normal, e₃₁,f is −0.07 C/m² for a stretch along (x, y, z) = (0.08, 1.00, 0.01), against −0.06 for one across that. Of the −0.07, −0.01 comes from the electrons with the atoms held, and −0.06 from the atoms' shifts, to which the vibration at 114 cm⁻¹ (52% As and 46% Ba, by kinetic energy) gives −0.09. The harvesting figure e₃₁,f²/ε is under 0.1 GPa.", "In size, the largest longitudinal d is 5.4 pC/N, along c. The largest voltage coefficient g of a plate with electrodes on its faces, which is d over the free crystal's permittivity, both along its normal, is 35.9 mV m/N, along c. The largest shear coefficient of any cut is 6.0 pC/N in size, with the field along (x, y, z) = (−0.52, 0.72, 0.46), and the shear in a plane that contains the field. The hydrostatic coefficient, which is the polarisation that an equal pressure on all sides gives, is 2.6 pC/N in size. For a field along the polar axis, in whichever sense gives the larger result, the least of the three principal strain coefficients is −1.4 pC/N.", "The remaining notes are on the crystal's structure and ground state.", "At its size, the gap in r²SCAN+rVV10 is typically 20 to 40% too narrow, by our tests, and can be under half the real one."]}, "run_times": {"this_property": ["r²SCAN+rVV10 finite-difference Γ-point phonons with their ground state (10 atoms, 4×4×4 k-mesh): 3.0 min on 16 vCPUs (Intel Xeon).", "r²SCAN DFPT permittivity and Born charges with their ground state (10 atoms, 4×4×4 k-mesh, further k-points of its own for the field's response): 38 s on 16 vCPUs (AMD EPYC).", "r²SCAN+rVV10 single point with Berry-phase polarisation (10 atoms, 4×4×4 k-mesh): 26 s on 4 vCPUs (Intel Xeon).", "r²SCAN+rVV10 single point with Berry-phase polarisation, 4 runs (10 atoms, 4×4×4 k-mesh): 19 to 25 s each on 16 vCPUs (Intel Xeon), summing to 92 s.", "Together these used 84 vCPU-minutes."]}}